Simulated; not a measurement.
{"formula": "Mg6Ga5Ge", "space_group": "Cmmm", "property": "plasma frequency and Fermi velocity", "method": {"name": "r²SCAN", "program": "The DFT code and BoltzTraP2 26.3.1", "known_error": "In our tests on 28 metals, its plasma frequencies missed the measured ones by 13% in the median and were mostly too high, most of all in the magnets Fe and FeSn, at 1.7 and 2.6 times the measured."}, "notes": ["BoltzTraP2 interpolated the bands from 7692 irreducible k-points. The sums over the Fermi surface are at 300 K, without spin–orbit coupling. The plasma frequency is Drude's, unscreened. All electrons are taken to have one mean free path λ, which isn't calculated. Correlations that make electrons heavier are left out."], "structure": {"cell": {"a": 4.291, "b": 12.896, "c": 8.02}, "sites": [["Mg", "4k", 0, 0, 0.2567], ["Mg", "8n", 0, 0.3338, 0.2473], ["Ga", "2b", 0.5, 0, 0], ["Ga", "4i", 0, 0.1632, 0], ["Ga", "4j", 0, 0.1725, 0.5], ["Ge", "2c", 0.5, 0, 0.5]], "relaxed_in": "r²SCAN", "starting_structure": "a calculated one from the Alexandria database"}, "values": {"plasma_frequency_eV": 8.73, "rms_fermi_velocity_1e5_m_per_s": 12.7, "resistivity_times_mean_free_path_1e-16_ohm_m2": 8.61, "lowest_plasma_frequency_eV": 8.13, "highest_plasma_frequency_eV": 9.05, "resistivity_times_mean_free_path_along_best_axis_1e-16_ohm_m2": 8.18, "resistivity_times_mean_free_path_along_worst_axis_1e-16_ohm_m2": 9.53}, "ground_state": {"method": "r²SCAN", "program": "dft", "energy_above_hull_meV_per_atom": 97, "magnetic_order": "none"}, "notes_on_the_results": {"notes": ["The plasma frequency is 9.05 eV along b, 8.98 along a and 8.13 along c, with a root mean square of 8.73. On their own k-mesh, these sums have 0.33 states per eV and atom at the Fermi level.", "The resistivity times λ is 8.18 × 10⁻¹⁶ Ω m² along b, 8.24 along a and 9.53 along c, with a harmonic mean of 8.61."]}, "run_times": {"this_property": ["r²SCAN single point with band energies, 15 runs (12 atoms, 216 k-points): from 8 s (bands at 168 k-points) to 50 s (bands at 1,923 k-points) on 16 vCPUs (AMD EPYC), summing to 6.6 min.", "BoltzTraP2, band interpolation and Boltzmann transport, 5 runs (12 atoms): from 15 s (7 bands, 68 irreducible k-points) to 47 s (8 bands, 2,739 irreducible k-points) on 4 vCPUs (AMD EPYC), summing to 1.9 min.", "BoltzTraP2, band interpolation and Boltzmann transport (12 atoms, 8 bands, 7,692 irreducible k-points): 3.1 min on 32 vCPUs (Intel Xeon).", "Together these used 3.6 vCPU-hours."]}}